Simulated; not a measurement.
{"material": "IrGa on Si(001)", "family": "metallic compounds on silicon and germanium", "design": {"semiconductor": "Si", "face": "(001)", "contact": "IrGa"}, "name": "IrGa on Si(001)", "semiconductor": "Si", "semiconductor_face": "(001)", "contact": "IrGa", "contact_structure": "relaxed from COD 1523837", "contact_space_group": "Pm-3m", "spin": "none, so any magnetic order is left out", "terminating_element": null, "segregated_element": null, "method": "Periodic cells of alternating semiconductor and contact, each with two interfaces and its own orientation of the contact, which takes the strain. The learned potential PET-MAD chose each cell's endings and arrangement. Our DFT code then relaxed all but the semiconductor's middle in r²SCAN (PAW, 480 eV). A barrier joins r²SCAN's Fermi level to the bulk's HSE06 band edges through the electrostatic potential in that middle, with spin–orbit coupling in the valence edge. It and the interface energy are means of the cell's two interfaces. The interface energy is against the bulk semiconductor and the strained contact, whose strain energy is the learned potential's, at the chemical potentials given, which are in the middle of any range that is left free, and against the pure element for any added atoms. That with no reservoir has each cell at the potentials that favour it least, of those that the two crystals allow. A relaxation has settled once its forces are under 0.12 eV/Å and the next step promises under 0.03 eV, or once they are under 0.35 eV/Å and two steps have gained under 0.03 eV.", "check_against_measurements": {"summary": "This method failed its comparison with measurements on such contacts. Against published barriers of 12 compound contacts on Si and Ge, half of them sputtered nitrides and most with one reading, it was 0.30 eV off (root mean square). The difference between two contacts was 0.36 eV off, which is worse than the 0.26 eV of predicting none, and had the right sign in only 7 of 18 pairs that differ by 0.2 eV or more. Three of the nitrides, including the worst miss, had an amorphous layer at the interface, which the calculation lacks, but it fails without them too. SiGe and interface energies are unchecked. So these values are this method's, and aren't known to be a real contact's.", "properties": {}}, "notes": ["every interface is clean and at 0 K; the search lets the outer 3 to 4 Å of each crystal mix, which for a reactive metal can take up most or all of the contact, as that may be only 11 Å thick", "the search is short and can miss the lowest arrangement, and the barriers have no image lowering or band bending", "the k-mesh is shifted to leave out the zone's centre, so states at a band's very edge aren't sampled; a negative barrier means that the Fermi level lies in the band, and its size is rough", "VASP supplied the band edges' small steps from the k-mesh to the true extrema, and the spin–orbit shift"], "caution": "Some of these results are doubtful; see the notes after them.", "electron_barrier_eV": 0.73, "hole_barrier_eV": 0.38, "hse06_band_gap_eV": 1.12, "interface_energy_J_per_m2": -0.19, "interface_energy_with_no_reservoir_J_per_m2": 0.26, "values_are": "means over the cells", "cells_without_a_result": 0, "barrier_standard_error_eV": 0.12, "barrier_standard_error_is": "from the difference between a cell's two interfaces", "chemical_potentials_against_the_elements_eV": {"Si": 0.0, "Ir": -0.43, "Ga": -0.43}, "cells": [{"contact_face": "(100)", "contact_strains_percent": [0.5, 0.5], "area_angstrom2": 74.0, "formula": "Ga33Ir42Si94", "electron_barrier_eV": 0.79, "hole_barrier_eV": 0.33, "interface_energy_J_per_m2": -0.29, "rough_electron_barriers_at_the_semiconductors_upper_and_lower_faces_from_the_field_in_its_middle_eV": [0.72, 0.85], "depth_of_the_deepest_atom_whose_bonding_differs_from_the_bulks_angstrom": 4.1, "k_mesh": [4, 4, 1], "largest_force_eV_per_angstrom": 0.106, "relaxation_settled": true, "thickest_mixed_layer_angstrom": 3.1, "contact_atoms": 75, "contact_atoms_over_3.6_angstrom_from_the_semiconductors": 41, "structure_from_the_learned_potential": {"lattice_angstrom": [[3.846, 7.693, 0.0], [-7.693, 3.846, 0.0], [0.502, -2.427, 39.547]], "species": ["Ir", "Ir", "Ir", "Ir", "Ir", "Ir", "Ir", "Ir", "Ga", "Ga", "Ga", "Ga", "Ga", "Ga", "Ga", "Ga", "Ir", "Ir", "Ir", "Si", "Si", "Si", "Ir", "Si", "Ir", "Si", "Si", "Ir", "Ir", "Si", "Ir", "Si", "Ir", "Si", "Si", "Si", "Si", "Si", "Si", "Si", "Si", "Si", "Si", "Si", "Si", "Si", "Si", "Si", "Si", "Si", "Si", "Si", "Si", "Si", "Si", "Si", "Si", "Si", "Si", "Si", "Si", "Si", "Si", "Si", "Si", "Si", "Si", "Si", "Si", "Si", "Si", "Si", "Si", "Si", "Si", "Si", "Si", "Si", "Si", "Si", "Si", "Si", "Si", "Si", "Si", "Si", "Si", "Si", "Si", "Si", "Si", "Si", "Si", "Si", "Si", "Si", "Si", "Si", "Si", "Si", "Si", "Si", "Si", "Si", "Si", "Si", "Si", "Si", "Si", "Ga", "Si", "Ir", "Si", "Ir", "Si", "Si", "Ir", "Ir", "Si", "Ir", "Si", "Si", "Si", "Si", "Si", "Ir", "Ir", "Ir", "Ir", "Ga", "Ga", "Ga", "Ga", "Ga", "Ga", "Ga", "Ga", "Ir", "Ir", "Ir", "Ir", "Ir", "Ir", "Ir", "Ir", "Ga", "Ga", "Ga", "Ga", "Ga", "Ga", "Ga", "Ga", "Ir", "Ir", "Ir", "Ir", "Ir", "Ir", "Ir", "Ir", "Ga", "Ga", "Ga", "Ga", "Ga", "Ga", "Ga", "Ga"], "cartesian_positions_angstrom": [[-4.145, 2.602, -16.172], [-1.237, 3.571, -16.205], [0.649, 7.398, -16.169], [1.525, 4.461, -16.164], [-5.132, 5.512, -16.178], [-3.188, 9.276, -16.06], [-2.235, 6.487, -16.008], [-0.226, 0.707, -15.964], [-3.156, 4.531, -14.732], [2.443, 6.424, -14.726], [-4.249, 7.324, -14.595], [-6.036, 3.448, -14.531], [-1.17, 8.309, -14.488], [-2.025, 1.575, -14.488], [-0.36, 5.481, -14.528], [0.606, 2.743, -14.44], [-3.878, 2.618, -13.273], [-3.998, 9.278, -12.864], [-7.222, 4.668, -12.626], [1.472, 5.631, -12.171], [-4.955, 4.45, -12.127], [-2.247, 4.102, -12.064], [-0.925, 6.137, -12.112], [-5.0, 7.137, -12.118], [0.329, 3.573, -11.914], [-0.151, 8.448, -11.721], [-2.606, 7.747, -11.494], [-1.888, 1.918, -11.21], [-1.95, 10.026, -11.116], [3.462, 6.972, -11.089], [-3.578, 5.705, -10.61], [0.368, 1.837, -10.406], [1.363, 6.994, -10.247], [-3.798, 3.151, -10.1], [-0.016, 5.1, -10.063], [-5.438, 5.706, -8.958], [-2.122, 1.991, -8.858], [-2.591, 9.644, -8.85], [-1.965, 5.677, -8.821], [2.604, 5.773, -8.613], [-1.942, 7.705, -7.569], [-5.711, 7.622, -7.534], [1.869, 7.729, -7.486], [-5.777, 3.832, -7.513], [-1.905, 3.825, -7.402], [-0.053, 7.702, -6.14], [-3.872, 3.822, -6.11], [-3.82, 7.663, -6.125], [-7.694, 3.898, -6.135], [0.055, 3.837, -6.134], [0.0, 9.616, -4.76], [-3.846, 5.77, -4.76], [-3.846, 9.616, -4.76], [0.0, 1.923, -4.76], [0.0, 5.77, -4.76], [1.923, 5.77, -3.4], [-1.923, 1.923, -3.4], [-1.923, 5.77, -3.4], [-1.923, 9.616, -3.4], [-5.77, 5.77, -3.4], [1.923, 7.693, -2.04], [-1.923, 3.846, -2.04], [-1.923, 7.693, -2.04], [-5.77, 3.846, -2.04], [-5.77, 7.693, -2.04], [-3.846, 7.693, -0.68], [-7.693, 3.846, -0.68], [0.0, 3.846, -0.68], [0.0, 7.693, -0.68], [-3.846, 3.846, -0.68], [-3.846, 9.616, 0.68], [0.0, 1.923, 0.68], [0.0, 5.77, 0.68], [0.0, 9.616, 0.68], [-3.846, 5.77, 0.68], [-1.923, 5.77, 2.04], [-1.923, 9.616, 2.04], [-5.77, 5.77, 2.04], [1.923, 5.77, 2.04], [-1.923, 1.923, 2.04], [-1.923, 7.693, 3.4], [-5.77, 3.846, 3.4], [-5.77, 7.693, 3.4], [1.923, 7.693, 3.4], [-1.923, 3.846, 3.4], [0.0, 3.846, 4.76], [0.0, 7.693, 4.76], [-3.846, 3.846, 4.76], [-3.846, 7.693, 4.76], [-3.846, 11.539, 4.76], [-0.013, 5.759, 6.109], [-0.001, 9.631, 6.161], [-3.843, 5.756, 6.116], [-3.818, 9.631, 6.145], [-0.029, 1.919, 6.095], [-5.803, 5.734, 7.416], [1.909, 5.764, 7.45], [-1.925, 5.745, 7.495], [-1.903, 1.939, 7.522], [-1.903, 9.667, 7.585], [-5.745, 7.639, 8.735], [1.855, 7.671, 8.814], [-1.929, 7.652, 8.854], [-1.89, 3.856, 8.933], [-5.78, 3.98, 8.983], [-3.88, 7.526, 10.146], [-3.959, 11.265, 10.193], [-0.023, 7.938, 10.213], [0.167, 3.982, 10.242], [-4.013, 2.643, 10.359], [-4.191, 5.255, 10.944], [-2.119, 3.981, 11.363], [1.258, 5.618, 11.558], [-3.956, 9.333, 11.749], [0.086, 1.318, 11.887], [-5.82, 2.966, 12.079], [0.224, 7.561, 12.492], [0.306, 3.523, 12.582], [-2.478, 2.047, 12.876], [-5.538, 5.198, 12.982], [-2.06, 8.33, 13.025], [-1.082, 5.633, 13.078], [-5.029, 7.67, 13.147], [-3.368, 4.459, 13.263], [2.524, 6.962, 13.266], [-4.573, 2.531, 14.11], [-0.593, 1.299, 14.216], [-3.1, 6.559, 14.338], [1.076, 5.4, 14.438], [-6.39, 4.046, 15.538], [0.198, 3.222, 15.619], [-1.901, 8.7, 15.721], [-2.618, 2.048, 15.723], [-4.711, 7.966, 15.781], [-0.908, 6.009, 15.811], [2.218, 7.047, 15.845], [-3.678, 4.815, 15.948], [-4.665, 2.951, 17.211], [-0.712, 1.185, 17.261], [-5.602, 5.946, 17.306], [-3.643, 9.775, 17.345], [0.153, 7.854, 17.363], [-1.711, 4.0, 17.361], [-2.727, 6.902, 17.369], [1.12, 4.979, 17.343], [-4.648, 7.873, 18.831], [-3.69, 4.942, 18.818], [-0.784, 5.945, 18.866], [0.213, 3.064, 18.847], [-6.527, 4.013, 18.788], [-1.741, 8.79, 18.874], [-2.688, 2.067, 18.802], [2.121, 6.924, 18.81], [-5.571, 5.935, 20.361], [-4.621, 3.033, 20.281], [-1.756, 4.012, 20.391], [-0.762, 1.123, 20.295], [-3.658, 9.769, 20.424], [-2.723, 6.888, 20.382], [0.198, 7.858, 20.421], [1.163, 4.996, 20.344], [-4.604, 7.848, 21.928], [-3.671, 4.968, 21.898], [-0.789, 5.93, 21.893], [0.172, 3.073, 21.858], [-6.536, 3.987, 21.841], [-1.736, 8.803, 21.929], [-2.687, 2.113, 21.889], [2.152, 6.893, 21.93]]}, "structure_relaxed_in_r2scan": {"lattice_angstrom": [[3.846, 7.693, 0.0], [-7.693, 3.846, 0.0], [0.428, -2.429, 39.439]], "species": ["Ir", "Ir", "Ir", "Ir", "Ir", "Ir", "Ir", "Ir", "Ga", "Ga", "Ga", "Ga", "Ga", "Ga", "Ga", "Ga", "Ir", "Ir", "Ir", "Si", "Si", "Si", "Ir", "Si", "Ir", "Si", "Si", "Ir", "Ir", "Si", "Ir", "Si", "Ir", "Si", "Si", "Si", "Si", "Si", "Si", "Si", "Si", "Si", "Si", "Si", "Si", "Si", "Si", "Si", "Si", "Si", "Si", "Si", "Si", "Si", "Si", "Si", "Si", "Si", "Si", "Si", "Si", "Si", "Si", "Si", "Si", "Si", "Si", "Si", "Si", "Si", "Si", "Si", "Si", "Si", "Si", "Si", "Si", "Si", "Si", "Si", "Si", "Si", "Si", "Si", "Si", "Si", "Si", "Si", "Si", "Si", "Si", "Si", "Si", "Si", "Si", "Si", "Si", "Si", "Si", "Si", "Si", "Si", "Si", "Si", "Si", "Si", "Si", "Si", "Si", "Ga", "Si", "Ir", "Si", "Ir", "Si", "Si", "Ir", "Ir", "Si", "Ir", "Si", "Si", "Si", "Si", "Si", "Ir", "Ir", "Ir", "Ir", "Ga", "Ga", "Ga", "Ga", "Ga", "Ga", "Ga", "Ga", "Ir", "Ir", "Ir", "Ir", "Ir", "Ir", "Ir", "Ir", "Ga", "Ga", "Ga", "Ga", "Ga", "Ga", "Ga", "Ga", "Ir", "Ir", "Ir", "Ir", "Ir", "Ir", "Ir", "Ir", "Ga", "Ga", "Ga", "Ga", "Ga", "Ga", "Ga", "Ga"], "cartesian_positions_angstrom": [[-4.112, 2.618, -16.105], [-1.207, 3.549, -16.142], [0.697, 7.401, -16.139], [1.608, 4.512, -16.126], [-5.024, 5.553, -16.027], [-3.18, 9.336, -16.038], [-2.141, 6.482, -15.895], [-0.178, 0.728, -15.971], [-3.08, 4.526, -14.598], [2.47, 6.549, -14.621], [-4.112, 7.457, -14.526], [-6.019, 3.364, -14.436], [-0.917, 8.107, -14.244], [-1.834, 1.724, -14.274], [-0.209, 5.336, -14.539], [0.854, 2.801, -14.384], [-3.92, 2.588, -13.238], [-4.047, 9.354, -12.768], [-7.449, 4.735, -12.888], [1.391, 5.834, -12.119], [-5.236, 4.281, -12.037], [-2.378, 4.108, -12.05], [-1.126, 6.158, -12.396], [-5.097, 7.3, -11.937], [0.258, 3.724, -11.892], [-0.125, 8.326, -11.642], [-2.682, 7.728, -11.499], [-1.917, 1.968, -11.205], [-1.86, 9.854, -10.977], [3.666, 7.104, -11.013], [-3.715, 5.678, -10.695], [0.323, 1.877, -10.505], [1.501, 7.118, -10.124], [-3.796, 3.162, -10.023], [-0.124, 5.413, -10.196], [-5.521, 5.679, -9.008], [-2.096, 1.982, -8.844], [-2.594, 9.589, -8.749], [-2.062, 5.688, -8.859], [2.639, 5.728, -8.569], [-1.952, 7.65, -7.528], [-5.732, 7.581, -7.551], [1.886, 7.682, -7.468], [-5.784, 3.824, -7.517], [-1.902, 3.836, -7.433], [-0.044, 7.688, -6.135], [-3.865, 3.826, -6.118], [-3.846, 7.65, -6.119], [-7.691, 3.905, -6.129], [0.047, 3.846, -6.136], [0.0, 9.616, -4.76], [-3.846, 5.77, -4.76], [-3.846, 9.616, -4.76], [0.0, 1.923, -4.76], [0.0, 5.77, -4.76], [1.923, 5.77, -3.4], [-1.923, 1.923, -3.4], [-1.923, 5.77, -3.4], [-1.923, 9.616, -3.4], [-5.77, 5.77, -3.4], [1.923, 7.693, -2.04], [-1.923, 3.846, -2.04], [-1.923, 7.693, -2.04], [-5.77, 3.846, -2.04], [-5.77, 7.693, -2.04], [-3.846, 7.693, -0.68], [-7.693, 3.846, -0.68], [0.0, 3.846, -0.68], [0.0, 7.693, -0.68], [-3.846, 3.846, -0.68], [-3.846, 9.616, 0.68], [0.0, 1.923, 0.68], [0.0, 5.77, 0.68], [0.0, 9.616, 0.68], [-3.846, 5.77, 0.68], [-1.923, 5.77, 2.04], [-1.923, 9.616, 2.04], [-5.77, 5.77, 2.04], [1.923, 5.77, 2.04], [-1.923, 1.923, 2.04], [-1.923, 7.693, 3.4], [-5.77, 3.846, 3.4], [-5.77, 7.693, 3.4], [1.923, 7.693, 3.4], [-1.923, 3.846, 3.4], [0.0, 3.846, 4.76], [0.0, 7.693, 4.76], [-3.846, 3.846, 4.76], [-3.846, 7.693, 4.76], [-3.846, 11.539, 4.76], [-0.027, 5.755, 6.122], [0.002, 9.624, 6.154], [-3.831, 5.761, 6.116], [-3.86, 9.621, 6.121], [-0.012, 1.919, 6.091], [-5.784, 5.728, 7.412], [1.893, 5.769, 7.466], [-1.936, 5.737, 7.528], [-1.884, 1.915, 7.509], [-1.949, 9.619, 7.512], [-5.771, 7.631, 8.736], [1.85, 7.681, 8.847], [-1.938, 7.668, 8.87], [-1.944, 3.808, 8.929], [-5.837, 3.901, 8.87], [-3.896, 7.576, 10.153], [-3.944, 11.299, 10.202], [-0.041, 8.082, 10.227], [0.167, 3.985, 10.267], [-4.029, 2.854, 10.209], [-4.131, 5.336, 11.056], [-2.077, 4.055, 11.388], [1.297, 5.643, 11.485], [-3.924, 9.373, 11.759], [0.128, 1.366, 11.881], [-5.753, 2.968, 12.079], [0.24, 7.56, 12.483], [0.355, 3.562, 12.581], [-2.431, 2.007, 12.883], [-5.507, 5.217, 13.013], [-2.05, 8.352, 13.078], [-1.056, 5.659, 13.119], [-5.009, 7.748, 13.183], [-3.331, 4.456, 13.314], [2.517, 6.978, 13.275], [-4.505, 2.506, 14.122], [-0.522, 1.303, 14.239], [-3.138, 6.593, 14.365], [1.067, 5.444, 14.482], [-6.316, 4.062, 15.492], [0.156, 3.269, 15.63], [-1.91, 8.74, 15.722], [-2.584, 2.014, 15.698], [-4.708, 7.992, 15.789], [-0.916, 6.03, 15.817], [2.289, 7.059, 15.84], [-3.64, 4.808, 15.942], [-4.642, 2.977, 17.254], [-0.722, 1.199, 17.297], [-5.591, 5.948, 17.289], [-3.639, 9.78, 17.376], [0.179, 7.869, 17.353], [-1.699, 4.015, 17.388], [-2.709, 6.913, 17.384], [1.146, 4.986, 17.361], [-4.63, 7.876, 18.829], [-3.676, 4.961, 18.817], [-0.766, 5.955, 18.857], [0.234, 3.067, 18.831], [-6.508, 4.027, 18.774], [-1.717, 8.808, 18.86], [-2.672, 2.084, 18.805], [2.127, 6.938, 18.811], [-5.535, 5.946, 20.348], [-4.591, 3.045, 20.306], [-1.735, 4.026, 20.418], [-0.734, 1.14, 20.294], [-3.629, 9.8, 20.419], [-2.69, 6.907, 20.365], [0.224, 7.868, 20.393], [1.171, 5.001, 20.323], [-4.598, 7.887, 21.891], [-3.642, 4.969, 21.899], [-0.809, 5.959, 21.923], [0.173, 3.073, 21.841], [-6.519, 4.014, 21.852], [-1.719, 8.844, 21.923], [-2.694, 2.112, 21.89], [2.125, 6.887, 21.918]]}}, {"contact_face": "(100)", "contact_strains_percent": [-0.3, -0.3], "area_angstrom2": 118.4, "formula": "Ga52Ir68Si145", "electron_barrier_eV": 0.67, "hole_barrier_eV": 0.45, "interface_energy_J_per_m2": -0.06, "rough_electron_barriers_at_the_semiconductors_upper_and_lower_faces_from_the_field_in_its_middle_eV": [0.58, 0.76], "depth_of_the_deepest_atom_whose_bonding_differs_from_the_bulks_angstrom": 5.5, "k_mesh": [4, 4, 1], "largest_force_eV_per_angstrom": 0.118, "relaxation_settled": true, "thickest_mixed_layer_angstrom": 2.4, "contact_atoms": 120, "contact_atoms_over_3.6_angstrom_from_the_semiconductors": 65, "structure_from_the_learned_potential": {"lattice_angstrom": [[7.693, 7.693, 0.0], [-7.693, 7.693, 0.0], [-1.781, -3.7, 38.539]], "species": ["Ir", "Ir", "Ir", "Ir", "Ir", "Ir", "Ir", "Ir", "Ir", "Ir", "Ir", "Ir", "Ir", "Ga", "Ga", "Ga", "Ga", "Ga", "Ga", "Ga", "Ga", "Ga", "Ga", "Ga", "Ga", "Ga", "Ir", "Ir", "Ir", "Ir", "Ir", "Si", "Ir", "Si", "Ir", "Si", "Ir", "Si", "Si", "Si", "Si", "Si", "Si", "Ir", "Ir", "Si", "Ir", "Si", "Ir", "Ir", "Ir", "Si", "Si", "Si", "Si", "Si", "Si", "Si", "Si", "Si", "Si", "Si", "Si", "Si", "Si", "Si", "Si", "Si", "Si", "Si", "Si", "Si", "Si", "Si", "Si", "Si", "Si", "Si", "Si", "Si", "Si", "Si", "Si", "Si", "Si", "Si", "Si", "Si", "Si", "Si", "Si", "Si", "Si", "Si", "Si", "Si", "Si", "Si", "Si", "Si", "Si", "Si", "Si", "Si", "Si", "Si", "Si", "Si", "Si", "Si", "Si", "Si", "Si", "Si", "Si", "Si", "Si", "Si", "Si", "Si", "Si", "Si", "Si", "Si", "Si", "Si", "Si", "Si", "Si", "Si", "Si", "Si", "Si", "Si", "Si", "Si", "Si", "Si", "Si", "Si", "Si", "Si", "Si", "Si", "Si", "Si", "Si", "Si", "Si", "Si", "Si", "Si", "Si", "Si", "Si", "Si", "Si", "Si", "Si", "Si", "Si", "Si", "Si", "Si", "Si", "Si", "Si", "Si", "Si", "Si", "Ir", "Si", "Si", "Ir", "Ir", "Si", "Ir", "Si", "Ir", "Si", "Ir", "Si", "Si", "Si", "Ir", "Si", "Si", "Si", "Si", "Si", "Ir", "Si", "Si", "Ir", "Ir", "Ir", "Ir", "Ir", "Ir", "Ir", "Ga", "Ga", "Ga", "Ga", "Ga", "Ga", "Ga", "Ga", "Ga", "Ga", "Ga", "Ga", "Ga", "Ir", "Ir", "Ir", "Ir", "Ir", "Ir", "Ir", "Ir", "Ir", "Ir", "Ir", "Ir", "Ir", "Ga", "Ga", "Ga", "Ga", "Ga", "Ga", "Ga", "Ga", "Ga", "Ga", "Ga", "Ga", "Ga", "Ir", "Ir", "Ir", "Ir", "Ir", "Ir", "Ir", "Ir", "Ir", "Ir", "Ir", "Ir", "Ir", "Ga", "Ga", "Ga", "Ga", "Ga", "Ga", "Ga", "Ga", "Ga", "Ga", "Ga", "Ga", "Ga"], "cartesian_positions_angstrom": [[-2.909, 7.409, -17.624], [0.079, 7.964, -17.56], [-3.538, 10.438, -17.608], [-0.464, 10.978, -17.627], [-5.829, 6.77, -17.574], [2.471, 11.499, -17.561], [1.223, 2.104, -17.559], [3.614, 5.677, -17.593], [6.064, 9.138, -17.48], [3.053, 8.532, -17.419], [-1.019, 13.88, -17.493], [-2.284, 4.385, -17.349], [0.611, 4.991, -17.366], [-1.74, 9.307, -16.164], [1.231, 9.806, -16.015], [-4.793, 8.647, -16.084], [-2.276, 12.202, -16.101], [-1.167, 6.22, -15.964], [4.202, 10.201, -15.987], [2.38, 4.052, -15.847], [0.728, 12.658, -15.953], [1.857, 6.846, -15.954], [4.894, 7.336, -15.931], [-7.554, 7.956, -15.922], [-0.469, 3.176, -15.732], [-4.162, 5.42, -15.717], [-3.056, 7.51, -14.794], [-0.124, 8.203, -14.503], [-3.489, 10.569, -14.636], [-2.959, 3.681, -13.922], [1.995, 12.281, -13.729], [5.764, 9.335, -13.493], [1.151, 5.608, -13.832], [-1.483, 9.844, -13.477], [5.542, 6.991, -13.531], [1.286, 10.053, -13.315], [-7.212, 8.118, -13.449], [2.113, 2.248, -13.351], [-5.123, 7.131, -13.542], [-2.28, 12.302, -13.338], [0.055, 13.502, -13.236], [-1.576, 7.531, -12.524], [3.356, 6.333, -13.237], [-0.149, 3.094, -13.134], [3.46, 8.917, -12.649], [1.394, 7.688, -12.696], [-3.394, 5.998, -12.443], [-1.228, 5.194, -13.346], [-3.508, 8.94, -12.396], [3.31, 4.203, -12.174], [-0.35, 11.387, -11.995], [3.454, 11.492, -11.958], [0.988, 4.432, -11.602], [7.099, 7.544, -11.322], [-2.531, 10.752, -11.166], [4.705, 7.529, -11.193], [0.033, 7.721, -10.89], [-0.072, 2.086, -10.651], [3.726, 9.773, -10.348], [-0.032, 13.179, -10.288], [3.828, 5.554, -10.228], [-3.775, 6.307, -10.14], [0.02, 9.877, -10.121], [0.098, 5.711, -9.86], [-3.873, 8.754, -10.069], [-5.859, 9.592, -9.054], [-1.934, 2.036, -9.07], [-5.777, 5.795, -8.94], [-1.913, 13.327, -8.846], [2.057, 5.792, -8.675], [1.949, 9.684, -8.809], [-1.949, 9.648, -8.801], [-1.947, 5.757, -8.739], [5.77, 7.723, -7.648], [1.953, 3.763, -7.519], [-5.874, 7.717, -7.56], [1.965, 11.611, -7.488], [-1.954, 3.804, -7.477], [1.974, 7.758, -7.428], [-1.889, 7.699, -7.423], [-1.946, 11.514, -7.392], [-0.054, 0.007, -6.158], [0.009, 3.828, -6.149], [3.848, 11.539, -6.099], [-3.898, 7.704, -6.163], [-3.871, 11.516, -6.091], [3.915, 7.718, -6.139], [0.033, 7.703, -6.091], [0.028, 11.535, -6.118], [0.0, 1.923, -4.76], [0.0, 5.77, -4.76], [-3.846, 5.77, -4.76], [-3.846, 9.616, -4.76], [3.846, 5.77, -4.76], [3.846, 9.616, -4.76], [0.0, 9.616, -4.76], [0.0, 13.462, -4.76], [-5.77, 5.77, -3.4], [1.923, 1.923, -3.4], [-1.923, 1.923, -3.4], [-1.923, 5.77, -3.4], [-1.923, 9.616, -3.4], [5.77, 5.77, -3.4], [1.923, 5.77, -3.4], [1.923, 9.616, -3.4], [-5.77, 7.693, -2.04], [1.923, 3.846, -2.04], [-1.923, 3.846, -2.04], [-1.923, 7.693, -2.04], [-1.923, 11.539, -2.04], [5.77, 7.693, -2.04], [1.923, 7.693, -2.04], [1.923, 11.539, -2.04], [3.846, 11.539, -0.68], [-3.846, 7.693, -0.68], [0.0, 0.0, -0.68], [0.0, 3.846, -0.68], [0.0, 7.693, -0.68], [0.0, 11.539, -0.68], [3.846, 3.846, -0.68], [3.846, 7.693, -0.68], [-3.846, 5.77, 0.68], [-3.846, 9.616, 0.68], [0.0, 1.923, 0.68], [0.0, 5.77, 0.68], [0.0, 9.616, 0.68], [0.0, 13.462, 0.68], [3.846, 5.77, 0.68], [3.846, 9.616, 0.68], [-1.923, 1.923, 2.04], [-1.923, 5.77, 2.04], [1.923, 13.462, 2.04], [-5.77, 9.616, 2.04], [1.923, 5.77, 2.04], [1.923, 9.616, 2.04], [-1.923, 9.616, 2.04], [5.77, 5.77, 2.04], [-1.923, 3.846, 3.4], [-1.923, 7.693, 3.4], [-5.77, 7.693, 3.4], [1.923, 3.846, 3.4], [1.923, 7.693, 3.4], [1.923, 11.539, 3.4], [-1.923, 11.539, 3.4], [5.77, 7.693, 3.4], [0.0, 0.0, 4.76], [0.0, 3.846, 4.76], [-3.846, 3.846, 4.76], [-3.846, 7.693, 4.76], [3.846, 3.846, 4.76], [3.846, 7.693, 4.76], [0.0, 7.693, 4.76], [0.0, 11.539, 4.76], [0.171, 1.919, 6.107], [-0.069, 5.77, 6.167], [-3.825, 5.747, 6.15], [-3.858, 9.651, 6.138], [3.754, 5.773, 6.055], [3.861, 9.607, 6.065], [0.053, 9.603, 6.242], [0.028, 13.463, 6.07], [5.901, 9.332, 7.214], [1.881, 6.292, 7.376], [-1.971, 13.408, 7.236], [-5.696, 9.452, 7.58], [1.911, 13.196, 7.457], [-1.982, 9.395, 7.526], [-1.956, 5.804, 7.641], [1.932, 8.673, 7.924], [-4.665, 7.522, 8.507], [4.015, 9.827, 8.463], [-2.003, 11.56, 8.592], [5.476, 7.503, 8.654], [0.784, 5.209, 9.134], [0.048, 10.043, 8.859], [2.113, 11.327, 8.961], [-2.268, 7.687, 9.172], [-2.122, 3.886, 9.123], [-6.077, 9.12, 9.888], [2.308, 3.697, 10.176], [1.68, 13.713, 9.793], [7.447, 7.506, 9.888], [-0.162, 12.126, 10.051], [2.164, 6.652, 10.407], [2.294, 9.002, 10.354], [-3.829, 8.974, 10.539], [-3.697, 6.116, 10.488], [4.552, 4.475, 10.566], [-0.173, 3.134, 10.507], [-0.594, 6.535, 10.503], [3.729, 11.55, 10.738], [4.654, 9.358, 10.751], [-0.953, 9.209, 10.804], [4.457, 6.928, 10.789], [0.97, 4.899, 11.877], [-0.413, 13.685, 11.8], [6.78, 8.9, 11.744], [-2.435, 7.384, 11.984], [-2.776, 10.289, 12.109], [0.545, 7.792, 12.104], [2.083, 9.668, 12.899], [-3.485, 5.281, 13.018], [2.932, 3.736, 13.166], [2.615, 6.633, 13.16], [1.278, 12.574, 13.178], [4.912, 10.287, 13.172], [0.065, 3.021, 13.265], [5.331, 7.185, 13.195], [-1.596, 12.066, 13.298], [-6.909, 7.776, 13.257], [-4.162, 8.477, 13.395], [-0.704, 5.997, 13.419], [-0.996, 9.158, 13.518], [2.973, 11.379, 14.602], [1.245, 4.87, 14.799], [-5.261, 6.627, 14.82], [1.835, 1.92, 14.818], [3.61, 8.475, 14.718], [4.182, 5.476, 14.85], [-1.781, 4.265, 14.872], [0.134, 10.869, 14.905], [-2.356, 7.261, 14.884], [-0.549, 13.788, 14.839], [-1.145, 1.315, 14.783], [-2.891, 10.255, 14.954], [0.699, 7.814, 14.929], [1.298, 12.6, 16.384], [-7.027, 7.85, 16.348], [5.348, 7.27, 16.327], [4.743, 10.194, 16.34], [-3.525, 5.436, 16.368], [-4.098, 8.438, 16.405], [3.006, 3.716, 16.376], [0.036, 3.118, 16.346], [-0.528, 6.056, 16.377], [-1.089, 9.025, 16.375], [-1.68, 12.007, 16.383], [2.47, 6.666, 16.354], [1.892, 9.626, 16.326], [-5.27, 6.663, 17.958], [1.81, 1.936, 17.891], [-1.14, 1.338, 17.86], [-1.718, 4.279, 17.948], [-2.303, 7.247, 17.872], [-2.89, 10.235, 17.92], [4.217, 5.495, 17.937], [1.262, 4.88, 17.898], [0.705, 7.84, 17.892], [0.108, 10.804, 17.905], [-0.539, 13.797, 17.866], [3.63, 8.438, 17.933], [3.032, 11.369, 17.935], [1.208, 12.584, 19.45], [-7.108, 7.894, 19.463], [5.364, 7.279, 19.49], [4.8, 10.152, 19.505], [-3.493, 5.48, 19.455], [-4.069, 8.482, 19.431], [3.063, 3.723, 19.476], [0.035, 3.086, 19.453], [-0.481, 6.05, 19.436], [-1.069, 9.03, 19.396], [-1.674, 11.988, 19.45], [2.475, 6.634, 19.49], [1.878, 9.564, 19.511]]}, "structure_relaxed_in_r2scan": {"lattice_angstrom": [[7.693, 7.693, 0.0], [-7.693, 7.693, 0.0], [-1.77, -3.708, 38.517]], "species": ["Ir", "Ir", "Ir", "Ir", "Ir", "Ir", "Ir", "Ir", "Ir", "Ir", "Ir", "Ir", "Ir", "Ga", "Ga", "Ga", "Ga", "Ga", "Ga", "Ga", "Ga", "Ga", "Ga", "Ga", "Ga", "Ga", "Ir", "Ir", "Ir", "Ir", "Ir", "Si", "Ir", "Si", "Ir", "Si", "Ir", "Si", "Si", "Si", "Si", "Si", "Si", "Ir", "Ir", "Si", "Ir", "Si", "Ir", "Ir", "Ir", "Si", "Si", "Si", "Si", "Si", "Si", "Si", "Si", "Si", "Si", "Si", "Si", "Si", "Si", "Si", "Si", "Si", "Si", "Si", "Si", "Si", "Si", "Si", "Si", "Si", "Si", "Si", "Si", "Si", "Si", "Si", "Si", "Si", "Si", "Si", "Si", "Si", "Si", "Si", "Si", "Si", "Si", "Si", "Si", "Si", "Si", "Si", "Si", "Si", "Si", "Si", "Si", "Si", "Si", "Si", "Si", "Si", "Si", "Si", "Si", "Si", "Si", "Si", "Si", "Si", "Si", "Si", "Si", "Si", "Si", "Si", "Si", "Si", "Si", "Si", "Si", "Si", "Si", "Si", "Si", "Si", "Si", "Si", "Si", "Si", "Si", "Si", "Si", "Si", "Si", "Si", "Si", "Si", "Si", "Si", "Si", "Si", "Si", "Si", "Si", "Si", "Si", "Si", "Si", "Si", "Si", "Si", "Si", "Si", "Si", "Si", "Si", "Si", "Si", "Si", "Si", "Si", "Si", "Si", "Ir", "Si", "Si", "Ir", "Ir", "Si", "Ir", "Si", "Ir", "Si", "Ir", "Si", "Si", "Si", "Ir", "Si", "Si", "Si", "Si", "Si", "Ir", "Si", "Si", "Ir", "Ir", "Ir", "Ir", "Ir", "Ir", "Ir", "Ga", "Ga", "Ga", "Ga", "Ga", "Ga", "Ga", "Ga", "Ga", "Ga", "Ga", "Ga", "Ga", "Ir", "Ir", "Ir", "Ir", "Ir", "Ir", "Ir", "Ir", "Ir", "Ir", "Ir", "Ir", "Ir", "Ga", "Ga", "Ga", "Ga", "Ga", "Ga", "Ga", "Ga", "Ga", "Ga", "Ga", "Ga", "Ga", "Ir", "Ir", "Ir", "Ir", "Ir", "Ir", "Ir", "Ir", "Ir", "Ir", "Ir", "Ir", "Ir", "Ga", "Ga", "Ga", "Ga", "Ga", "Ga", "Ga", "Ga", "Ga", "Ga", "Ga", "Ga", "Ga"], "cartesian_positions_angstrom": [[-2.917, 7.416, -17.694], [0.079, 8.015, -17.6], [-3.524, 10.416, -17.626], [-0.503, 10.958, -17.569], [-5.829, 6.796, -17.573], [2.452, 11.513, -17.604], [1.26, 2.085, -17.626], [3.599, 5.677, -17.607], [6.015, 9.14, -17.534], [3.01, 8.543, -17.421], [-1.063, 13.908, -17.492], [-2.317, 4.414, -17.581], [0.648, 5.06, -17.624], [-1.815, 9.277, -16.087], [1.181, 9.809, -15.984], [-4.769, 8.704, -16.03], [-2.288, 12.227, -16.128], [-1.156, 6.257, -16.184], [4.182, 10.258, -16.05], [2.256, 4.126, -15.886], [0.702, 12.677, -15.95], [1.804, 6.849, -15.945], [4.868, 7.365, -15.939], [-7.559, 7.993, -15.939], [-0.516, 3.259, -16.061], [-4.295, 5.338, -15.764], [-3.084, 7.324, -14.844], [-0.274, 8.123, -14.411], [-3.555, 10.729, -14.66], [-3.049, 3.775, -14.004], [1.882, 12.338, -13.665], [5.791, 9.458, -13.615], [1.334, 5.69, -13.807], [-1.598, 9.854, -13.489], [5.568, 7.09, -13.537], [1.201, 10.06, -13.354], [-7.198, 8.288, -13.458], [1.988, 2.507, -13.501], [-5.215, 7.068, -13.647], [-2.303, 12.364, -13.314], [0.001, 13.608, -13.178], [-1.727, 7.571, -12.419], [3.432, 6.341, -13.131], [-0.268, 3.384, -13.577], [3.503, 9.057, -12.678], [1.464, 7.756, -12.716], [-3.505, 6.009, -12.433], [-1.354, 5.479, -13.654], [-3.647, 8.995, -12.432], [3.275, 4.151, -12.132], [-0.431, 11.391, -12.002], [3.407, 11.482, -11.988], [0.869, 3.951, -11.51], [7.122, 7.648, -11.32], [-2.577, 10.756, -11.153], [4.694, 7.649, -11.18], [0.042, 7.664, -10.924], [0.065, 2.026, -10.269], [3.779, 9.814, -10.319], [-0.056, 13.22, -10.324], [3.801, 5.639, -10.268], [-3.768, 6.288, -10.101], [0.029, 9.842, -10.165], [0.089, 5.597, -9.976], [-3.855, 8.716, -10.072], [-5.737, 9.518, -8.853], [-1.93, 2.055, -8.952], [-5.795, 5.772, -8.95], [-1.934, 13.356, -8.885], [2.024, 5.772, -8.725], [1.954, 9.654, -8.841], [-1.899, 9.622, -8.816], [-1.912, 5.734, -8.759], [5.759, 7.711, -7.624], [1.982, 3.785, -7.489], [-5.83, 7.63, -7.472], [1.958, 11.579, -7.509], [-1.946, 3.834, -7.423], [1.957, 7.733, -7.456], [-1.875, 7.676, -7.438], [-1.937, 11.525, -7.435], [-0.057, -0.004, -6.141], [0.027, 3.837, -6.132], [3.831, 11.543, -6.094], [-3.858, 7.684, -6.139], [-3.843, 11.526, -6.085], [3.892, 7.708, -6.143], [0.035, 7.703, -6.095], [0.025, 11.536, -6.131], [0.0, 1.923, -4.76], [0.0, 5.77, -4.76], [-3.846, 5.77, -4.76], [-3.846, 9.616, -4.76], [3.846, 5.77, -4.76], [3.846, 9.616, -4.76], [0.0, 9.616, -4.76], [0.0, 13.462, -4.76], [-5.77, 5.77, -3.4], [1.923, 1.923, -3.4], [-1.923, 1.923, -3.4], [-1.923, 5.77, -3.4], [-1.923, 9.616, -3.4], [5.77, 5.77, -3.4], [1.923, 5.77, -3.4], [1.923, 9.616, -3.4], [-5.77, 7.693, -2.04], [1.923, 3.846, -2.04], [-1.923, 3.846, -2.04], [-1.923, 7.693, -2.04], [-1.923, 11.539, -2.04], [5.77, 7.693, -2.04], [1.923, 7.693, -2.04], [1.923, 11.539, -2.04], [3.846, 11.539, -0.68], [-3.846, 7.693, -0.68], [0.0, 0.0, -0.68], [0.0, 3.846, -0.68], [0.0, 7.693, -0.68], [0.0, 11.539, -0.68], [3.846, 3.846, -0.68], [3.846, 7.693, -0.68], [-3.846, 5.77, 0.68], [-3.846, 9.616, 0.68], [0.0, 1.923, 0.68], [0.0, 5.77, 0.68], [0.0, 9.616, 0.68], [0.0, 13.462, 0.68], [3.846, 5.77, 0.68], [3.846, 9.616, 0.68], [-1.923, 1.923, 2.04], [-1.923, 5.77, 2.04], [1.923, 13.462, 2.04], [-5.77, 9.616, 2.04], [1.923, 5.77, 2.04], [1.923, 9.616, 2.04], [-1.923, 9.616, 2.04], [5.77, 5.77, 2.04], [-1.923, 3.846, 3.4], [-1.923, 7.693, 3.4], [-5.77, 7.693, 3.4], [1.923, 3.846, 3.4], [1.923, 7.693, 3.4], [1.923, 11.539, 3.4], [-1.923, 11.539, 3.4], [5.77, 7.693, 3.4], [0.0, 0.0, 4.76], [0.0, 3.846, 4.76], [-3.846, 3.846, 4.76], [-3.846, 7.693, 4.76], [3.846, 3.846, 4.76], [3.846, 7.693, 4.76], [0.0, 7.693, 4.76], [0.0, 11.539, 4.76], [0.166, 1.915, 6.1], [-0.058, 5.756, 6.177], [-3.81, 5.743, 6.161], [-3.84, 9.663, 6.141], [3.78, 5.775, 6.057], [3.823, 9.618, 6.05], [0.052, 9.603, 6.217], [0.041, 13.466, 6.074], [5.88, 9.286, 7.156], [1.908, 6.38, 7.331], [-1.947, 13.456, 7.267], [-5.7, 9.423, 7.553], [1.911, 13.153, 7.466], [-1.969, 9.421, 7.532], [-1.943, 5.773, 7.654], [1.883, 8.732, 7.858], [-4.658, 7.524, 8.456], [4.017, 9.73, 8.449], [-1.965, 11.599, 8.63], [5.416, 7.532, 8.716], [0.788, 5.279, 9.053], [0.042, 10.052, 8.877], [2.11, 11.312, 8.922], [-2.278, 7.674, 9.178], [-2.104, 3.825, 9.074], [-6.143, 9.148, 9.866], [2.24, 3.719, 10.121], [1.651, 13.833, 9.796], [7.408, 7.535, 9.903], [-0.106, 12.191, 10.047], [2.12, 6.717, 10.353], [2.309, 9.042, 10.383], [-3.895, 8.912, 10.523], [-3.734, 6.136, 10.489], [4.468, 4.433, 10.558], [-0.209, 3.117, 10.498], [-0.588, 6.54, 10.46], [3.764, 11.557, 10.635], [4.653, 9.316, 10.768], [-0.959, 9.204, 10.809], [4.378, 6.865, 10.864], [0.92, 4.917, 11.808], [-0.393, 13.719, 11.834], [6.755, 8.903, 11.805], [-2.42, 7.346, 12.002], [-2.821, 10.234, 12.084], [0.524, 7.774, 12.109], [2.134, 9.634, 12.854], [-3.432, 5.163, 12.907], [2.931, 3.75, 13.179], [2.695, 6.632, 13.028], [1.245, 12.557, 13.204], [4.897, 10.241, 13.194], [0.068, 3.036, 13.238], [5.328, 7.165, 13.207], [-1.629, 12.041, 13.233], [-6.889, 7.783, 13.254], [-4.162, 8.452, 13.394], [-0.721, 6.0, 13.416], [-0.996, 9.193, 13.478], [2.958, 11.403, 14.569], [1.193, 4.861, 14.78], [-5.294, 6.671, 14.854], [1.818, 1.927, 14.82], [3.576, 8.458, 14.726], [4.142, 5.471, 14.844], [-1.798, 4.274, 14.854], [0.057, 10.869, 14.941], [-2.35, 7.282, 14.908], [-0.593, 13.784, 14.837], [-1.137, 1.317, 14.802], [-2.913, 10.246, 14.953], [0.637, 7.821, 14.946], [1.268, 12.595, 16.338], [-7.046, 7.838, 16.332], [5.334, 7.263, 16.308], [4.74, 10.184, 16.293], [-3.536, 5.457, 16.307], [-4.098, 8.446, 16.393], [2.991, 3.714, 16.352], [0.029, 3.113, 16.318], [-0.549, 6.066, 16.368], [-1.119, 9.028, 16.393], [-1.726, 12.007, 16.373], [2.423, 6.659, 16.313], [1.849, 9.634, 16.288], [-5.27, 6.656, 17.908], [1.828, 1.93, 17.864], [-1.134, 1.34, 17.819], [-1.725, 4.3, 17.882], [-2.319, 7.248, 17.897], [-2.897, 10.224, 17.936], [4.189, 5.474, 17.905], [1.24, 4.867, 17.876], [0.665, 7.826, 17.898], [0.076, 10.796, 17.909], [-0.552, 13.773, 17.835], [3.602, 8.424, 17.846], [3.022, 11.378, 17.826], [1.224, 12.579, 19.394], [-7.062, 7.863, 19.4], [5.372, 7.247, 19.407], [4.78, 10.193, 19.379], [-3.499, 5.485, 19.419], [-4.066, 8.467, 19.429], [3.031, 3.709, 19.457], [0.056, 3.125, 19.4], [-0.505, 6.062, 19.417], [-1.104, 9.026, 19.432], [-1.689, 11.978, 19.439], [2.436, 6.613, 19.433], [1.829, 9.592, 19.43]]}}, {"contact_face": "(100)", "contact_strains_percent": [-5.3, -5.3], "area_angstrom2": 74.0, "formula": "Ga36Ir46Si90", "electron_barrier_eV": 0.75, "hole_barrier_eV": 0.37, "interface_energy_J_per_m2": -0.21, "rough_electron_barriers_at_the_semiconductors_upper_and_lower_faces_from_the_field_in_its_middle_eV": [0.4, 1.09], "depth_of_the_deepest_atom_whose_bonding_differs_from_the_bulks_angstrom": 4.2, "k_mesh": [4, 4, 1], "largest_force_eV_per_angstrom": 0.075, "relaxation_settled": true, "thickest_mixed_layer_angstrom": 2.0, "contact_atoms": 82, "contact_atoms_over_3.6_angstrom_from_the_semiconductors": 49, "structure_from_the_learned_potential": {"lattice_angstrom": [[3.846, 7.693, 0.0], [-7.693, 3.846, 0.0], [-3.042, -0.728, 39.568]], "species": ["Ir", "Ir", "Ir", "Ir", "Ir", "Ir", "Ir", "Ir", "Ir", "Ga", "Ga", "Ga", "Ga", "Ga", "Ga", "Ga", "Ga", "Ir", "Ir", "Si", "Si", "Ga", "Si", "Ir", "Ir", "Si", "Si", "Ir", "Ir", "Ir", "Si", "Si", "Ir", "Si", "Si", "Si", "Si", "Si", "Si", "Si", "Si", "Si", "Si", "Si", "Si", "Si", "Si", "Si", "Si", "Si", "Si", "Si", "Si", "Si", "Si", "Si", "Si", "Si", "Si", "Si", "Si", "Si", "Si", "Si", "Si", "Si", "Si", "Si", "Si", "Si", "Si", "Si", "Si", "Si", "Si", "Si", "Si", "Si", "Si", "Si", "Si", "Si", "Si", "Si", "Si", "Si", "Si", "Si", "Si", "Si", "Si", "Si", "Si", "Si", "Si", "Si", "Si", "Si", "Si", "Si", "Si", "Si", "Si", "Si", "Si", "Si", "Si", "Si", "Ir", "Si", "Si", "Ir", "Si", "Si", "Ir", "Si", "Si", "Si", "Si", "Ir", "Ir", "Ir", "Ir", "Ir", "Ir", "Ir", "Ir", "Ga", "Ga", "Ga", "Ga", "Ga", "Ga", "Ga", "Ga", "Ga", "Ir", "Ir", "Ir", "Ir", "Ir", "Ir", "Ir", "Ir", "Ir", "Ga", "Ga", "Ga", "Ga", "Ga", "Ga", "Ga", "Ga", "Ga", "Ir", "Ir", "Ir", "Ir", "Ir", "Ir", "Ir", "Ir", "Ir", "Ga", "Ga", "Ga", "Ga", "Ga", "Ga", "Ga", "Ga", "Ga"], "cartesian_positions_angstrom": [[-1.071, 5.9, -16.721], [0.191, 8.502, -16.786], [2.785, 7.099, -16.688], [-3.648, 7.156, -16.7], [-2.307, 9.731, -16.685], [1.524, 4.564, -16.668], [0.244, 2.024, -16.618], [-2.366, 3.311, -16.661], [-4.881, 4.572, -16.399], [-1.775, 1.372, -15.183], [0.723, 6.642, -15.182], [-0.42, 3.896, -15.095], [-2.944, 5.33, -15.06], [-6.843, 3.956, -15.025], [-3.966, 8.925, -14.974], [-5.512, 6.56, -14.941], [-4.334, 2.496, -14.886], [2.669, 7.118, -13.719], [-1.031, 5.754, -13.623], [1.169, 5.41, -12.64], [-2.444, 10.33, -12.519], [-1.793, 1.685, -12.504], [-5.739, 6.794, -12.458], [-4.078, 8.664, -12.371], [-3.971, 2.771, -12.325], [-2.022, 7.343, -12.17], [-2.528, 4.716, -12.038], [-7.146, 4.763, -12.034], [-0.311, 3.731, -11.771], [0.376, 7.505, -11.766], [-4.947, 4.617, -11.357], [2.764, 6.976, -11.26], [-3.767, 6.45, -10.63], [-0.068, 5.639, -10.255], [0.003, 9.292, -10.235], [0.051, 2.198, -10.05], [-3.898, 8.862, -9.948], [-2.076, 5.866, -9.002], [-5.57, 5.927, -8.918], [-1.917, 9.556, -8.84], [1.832, 5.687, -8.777], [-1.951, 1.917, -8.812], [-5.733, 3.897, -7.601], [-1.985, 3.916, -7.564], [1.938, 7.672, -7.481], [-1.895, 7.665, -7.456], [-5.772, 7.678, -7.364], [0.023, 7.681, -6.106], [-3.861, 3.849, -6.147], [-3.818, 7.696, -6.088], [-7.647, 3.851, -6.164], [-0.068, 3.851, -6.13], [0.0, 9.616, -4.76], [-3.846, 5.77, -4.76], [-3.846, 9.616, -4.76], [0.0, 1.923, -4.76], [0.0, 5.77, -4.76], [1.923, 5.77, -3.4], [-1.923, 1.923, -3.4], [-1.923, 5.77, -3.4], [-1.923, 9.616, -3.4], [-5.77, 5.77, -3.4], [1.923, 7.693, -2.04], [-1.923, 3.846, -2.04], [-1.923, 7.693, -2.04], [-5.77, 3.846, -2.04], [-5.77, 7.693, -2.04], [-3.846, 7.693, -0.68], [-7.693, 3.846, -0.68], [0.0, 3.846, -0.68], [0.0, 7.693, -0.68], [-3.846, 3.846, -0.68], [-3.846, 9.616, 0.68], [0.0, 1.923, 0.68], [0.0, 5.77, 0.68], [0.0, 9.616, 0.68], [-3.846, 5.77, 0.68], [-1.923, 5.77, 2.04], [-1.923, 9.616, 2.04], [-5.77, 5.77, 2.04], [1.923, 5.77, 2.04], [-1.923, 1.923, 2.04], [-1.923, 7.693, 3.4], [-5.77, 3.846, 3.4], [-5.77, 7.693, 3.4], [1.923, 7.693, 3.4], [-1.923, 3.846, 3.4], [0.0, 3.846, 4.76], [0.0, 7.693, 4.76], [-3.846, 3.846, 4.76], [-3.846, 7.693, 4.76], [-3.846, 11.539, 4.76], [-0.056, 5.739, 6.114], [0.058, 9.615, 6.137], [-3.847, 5.792, 6.094], [-3.858, 9.618, 6.089], [-0.018, 1.929, 6.205], [1.878, 5.698, 7.4], [-1.915, 9.699, 7.448], [-1.968, 5.652, 7.497], [-5.718, 5.839, 7.504], [-1.945, 1.898, 7.652], [-1.955, 7.696, 8.628], [2.216, 7.483, 8.819], [-5.069, 4.039, 8.875], [-5.638, 7.766, 8.926], [-2.517, 3.827, 8.991], [-3.373, 10.45, 9.444], [-3.618, 8.036, 10.31], [-0.952, 8.026, 10.664], [0.488, 4.338, 10.809], [-6.203, 4.318, 10.966], [-0.817, 1.668, 11.135], [1.663, 7.011, 11.1], [-1.826, 3.842, 11.266], [-2.637, 6.087, 11.375], [-5.132, 6.518, 11.335], [-4.135, 3.328, 11.443], [-3.317, 9.792, 11.87], [0.718, 8.992, 11.995], [-0.388, 6.25, 12.039], [2.185, 5.065, 12.422], [0.634, 2.694, 12.714], [3.249, 7.781, 12.902], [-4.092, 5.157, 13.096], [-2.856, 7.737, 13.145], [-1.602, 10.368, 13.364], [0.405, 4.518, 14.476], [-0.798, 8.322, 14.536], [1.666, 7.02, 14.606], [-2.176, 5.771, 14.637], [-0.942, 1.962, 14.654], [-4.796, 7.127, 14.682], [-6.123, 4.625, 14.71], [-3.429, 3.22, 14.748], [-3.514, 9.64, 14.832], [-0.233, 6.415, 16.068], [-1.513, 3.881, 16.205], [1.021, 2.618, 16.309], [1.026, 8.983, 16.278], [2.288, 5.144, 16.337], [-4.1, 5.166, 16.338], [3.572, 7.735, 16.349], [-2.79, 7.693, 16.36], [-1.527, 10.28, 16.394], [-3.476, 9.64, 17.979], [-0.863, 8.319, 17.953], [1.628, 7.078, 17.971], [-4.744, 7.073, 17.985], [-2.142, 5.783, 17.957], [0.359, 4.542, 17.965], [-6.032, 4.529, 17.965], [-3.427, 3.231, 17.961], [-0.915, 1.965, 17.963], [-2.816, 7.712, 19.589], [-0.247, 6.438, 19.649], [2.303, 5.161, 19.606], [-4.104, 5.149, 19.634], [-1.537, 3.871, 19.585], [1.016, 2.586, 19.61], [-1.535, 10.281, 19.569], [1.03, 9.004, 19.654], [3.577, 7.73, 19.628], [-3.463, 9.696, 21.226], [-0.89, 8.358, 21.268], [1.704, 7.072, 21.312], [-4.772, 7.08, 21.264], [-2.177, 5.782, 21.254], [0.395, 4.495, 21.257], [-6.054, 4.491, 21.262], [-3.464, 3.232, 21.284], [-0.88, 1.919, 21.296]]}, "structure_relaxed_in_r2scan": {"lattice_angstrom": [[3.846, 7.693, 0.0], [-7.693, 3.846, 0.0], [-2.988, -0.758, 39.587]], "species": ["Ir", "Ir", "Ir", "Ir", "Ir", "Ir", "Ir", "Ir", "Ir", "Ga", "Ga", "Ga", "Ga", "Ga", "Ga", "Ga", "Ga", "Ir", "Ir", "Si", "Si", "Ga", "Si", "Ir", "Ir", "Si", "Si", "Ir", "Ir", "Ir", "Si", "Si", "Ir", "Si", "Si", "Si", "Si", "Si", "Si", "Si", "Si", "Si", "Si", "Si", "Si", "Si", "Si", "Si", "Si", "Si", "Si", "Si", "Si", "Si", "Si", "Si", "Si", "Si", "Si", "Si", "Si", "Si", "Si", "Si", "Si", "Si", "Si", "Si", "Si", "Si", "Si", "Si", "Si", "Si", "Si", "Si", "Si", "Si", "Si", "Si", "Si", "Si", "Si", "Si", "Si", "Si", "Si", "Si", "Si", "Si", "Si", "Si", "Si", "Si", "Si", "Si", "Si", "Si", "Si", "Si", "Si", "Si", "Si", "Si", "Si", "Si", "Si", "Si", "Ir", "Si", "Si", "Ir", "Si", "Si", "Ir", "Si", "Si", "Si", "Si", "Ir", "Ir", "Ir", "Ir", "Ir", "Ir", "Ir", "Ir", "Ga", "Ga", "Ga", "Ga", "Ga", "Ga", "Ga", "Ga", "Ga", "Ir", "Ir", "Ir", "Ir", "Ir", "Ir", "Ir", "Ir", "Ir", "Ga", "Ga", "Ga", "Ga", "Ga", "Ga", "Ga", "Ga", "Ga", "Ir", "Ir", "Ir", "Ir", "Ir", "Ir", "Ir", "Ir", "Ir", "Ga", "Ga", "Ga", "Ga", "Ga", "Ga", "Ga", "Ga", "Ga"], "cartesian_positions_angstrom": [[-1.082, 5.923, -16.739], [0.172, 8.53, -16.77], [2.77, 7.136, -16.689], [-3.656, 7.188, -16.713], [-2.344, 9.762, -16.669], [1.5, 4.616, -16.517], [0.231, 2.056, -16.6], [-2.357, 3.367, -16.691], [-4.907, 4.611, -16.382], [-1.797, 1.406, -15.202], [0.63, 6.698, -15.143], [-0.451, 3.894, -14.992], [-2.954, 5.355, -15.04], [-6.858, 3.995, -14.958], [-4.011, 8.948, -14.952], [-5.519, 6.575, -14.902], [-4.326, 2.543, -14.885], [2.569, 7.128, -13.715], [-1.092, 5.784, -13.551], [1.15, 5.389, -12.606], [-2.411, 10.327, -12.599], [-1.78, 1.718, -12.619], [-5.718, 6.793, -12.397], [-4.072, 8.701, -12.36], [-3.964, 2.747, -12.278], [-2.031, 7.392, -12.137], [-2.56, 4.709, -12.014], [-7.147, 4.723, -12.078], [-0.298, 3.686, -11.787], [0.395, 7.489, -11.727], [-4.973, 4.564, -11.294], [2.775, 6.979, -11.26], [-3.798, 6.439, -10.65], [-0.025, 5.604, -10.205], [-0.005, 9.275, -10.198], [0.046, 2.154, -10.053], [-3.888, 8.832, -9.916], [-2.064, 5.866, -9.01], [-5.584, 5.932, -8.915], [-1.917, 9.549, -8.823], [1.846, 5.678, -8.751], [-1.957, 1.902, -8.816], [-5.736, 3.905, -7.595], [-1.982, 3.917, -7.576], [1.942, 7.669, -7.47], [-1.886, 7.649, -7.451], [-5.754, 7.665, -7.343], [0.025, 7.681, -6.101], [-3.859, 3.848, -6.15], [-3.801, 7.691, -6.078], [-7.646, 3.851, -6.158], [-0.067, 3.85, -6.13], [0.0, 9.616, -4.76], [-3.846, 5.77, -4.76], [-3.846, 9.616, -4.76], [0.0, 1.923, -4.76], [0.0, 5.77, -4.76], [1.923, 5.77, -3.4], [-1.923, 1.923, -3.4], [-1.923, 5.77, -3.4], [-1.923, 9.616, -3.4], [-5.77, 5.77, -3.4], [1.923, 7.693, -2.04], [-1.923, 3.846, -2.04], [-1.923, 7.693, -2.04], [-5.77, 3.846, -2.04], [-5.77, 7.693, -2.04], [-3.846, 7.693, -0.68], [-7.693, 3.846, -0.68], [0.0, 3.846, -0.68], [0.0, 7.693, -0.68], [-3.846, 3.846, -0.68], [-3.846, 9.616, 0.68], [0.0, 1.923, 0.68], [0.0, 5.77, 0.68], [0.0, 9.616, 0.68], [-3.846, 5.77, 0.68], [-1.923, 5.77, 2.04], [-1.923, 9.616, 2.04], [-5.77, 5.77, 2.04], [1.923, 5.77, 2.04], [-1.923, 1.923, 2.04], [-1.923, 7.693, 3.4], [-5.77, 3.846, 3.4], [-5.77, 7.693, 3.4], [1.923, 7.693, 3.4], [-1.923, 3.846, 3.4], [0.0, 3.846, 4.76], [0.0, 7.693, 4.76], [-3.846, 3.846, 4.76], [-3.846, 7.693, 4.76], [-3.846, 11.539, 4.76], [-0.081, 5.734, 6.11], [0.067, 9.614, 6.125], [-3.875, 5.795, 6.093], [-3.883, 9.618, 6.082], [-0.028, 1.928, 6.201], [1.849, 5.684, 7.398], [-1.914, 9.69, 7.408], [-1.998, 5.648, 7.496], [-5.746, 5.845, 7.516], [-1.945, 1.898, 7.659], [-1.987, 7.7, 8.587], [2.238, 7.468, 8.812], [-5.076, 4.006, 8.84], [-5.645, 7.767, 8.945], [-2.551, 3.823, 8.984], [-3.372, 10.357, 9.393], [-3.612, 8.023, 10.347], [-0.921, 7.998, 10.563], [0.484, 4.32, 10.783], [-6.282, 4.274, 10.875], [-0.887, 1.658, 11.109], [1.661, 7.032, 11.092], [-1.856, 3.831, 11.266], [-2.658, 6.098, 11.419], [-5.124, 6.452, 11.33], [-4.19, 3.409, 11.498], [-3.284, 9.819, 11.854], [0.646, 9.004, 11.955], [-0.406, 6.237, 11.978], [2.189, 5.099, 12.399], [0.635, 2.688, 12.625], [3.235, 7.798, 12.881], [-4.065, 5.207, 13.173], [-2.882, 7.8, 13.177], [-1.603, 10.421, 13.4], [0.442, 4.508, 14.409], [-0.625, 8.297, 14.298], [1.798, 6.998, 14.647], [-2.123, 5.774, 14.596], [-0.876, 1.944, 14.675], [-4.822, 7.166, 14.696], [-6.129, 4.651, 14.764], [-3.406, 3.208, 14.767], [-3.482, 9.687, 14.887], [-0.187, 6.442, 15.944], [-1.464, 3.891, 16.188], [1.061, 2.614, 16.412], [1.042, 8.991, 16.284], [2.332, 5.143, 16.424], [-4.063, 5.18, 16.288], [3.604, 7.742, 16.491], [-2.736, 7.7, 16.255], [-1.501, 10.296, 16.439], [-3.428, 9.614, 18.014], [-0.844, 8.303, 17.922], [1.629, 7.088, 17.992], [-4.668, 7.068, 17.987], [-2.112, 5.802, 17.921], [0.365, 4.568, 17.963], [-5.971, 4.536, 18.006], [-3.388, 3.242, 17.959], [-0.915, 1.985, 17.998], [-2.778, 7.708, 19.614], [-0.225, 6.455, 19.664], [2.325, 5.15, 19.627], [-4.066, 5.153, 19.638], [-1.512, 3.891, 19.601], [1.049, 2.591, 19.636], [-1.497, 10.275, 19.598], [1.047, 9.014, 19.707], [3.603, 7.727, 19.67], [-3.439, 9.699, 21.272], [-0.858, 8.359, 21.307], [1.731, 7.072, 21.345], [-4.732, 7.084, 21.292], [-2.139, 5.776, 21.29], [0.399, 4.497, 21.293], [-6.023, 4.497, 21.278], [-3.397, 3.244, 21.326], [-0.861, 1.952, 21.337]]}}], "notes_on_the_results": {"notes": ["at hole barriers under 0.25 eV the Fermi level is inside r²SCAN's own valence band, whose holes may hold the barrier up", "in all of its cells the two crystals have mixed, so the interface isn't abrupt: the barrier there is that of the mixed layer found, and not of the contact's own crystal and face, and the interface energy includes the heat of that reaction, as far as this thin cell and short search let it go", "the search could add or remove atoms at the chemical potentials given, as if from a reservoir, and the interface energy includes what that gained; had the two crystals been their only source, with pure elements left over, the same cells would give 0.26 J/m², or less if those elements reacted in turn"]}, "run_times": ["structure search with the learned potential PET-MAD, 4 runs (169 to 265 atoms): 566 to 1,210 s each on 16 vCPUs (AMD EPYC, Intel Xeon).", "r²SCAN relaxation in our DFT code, 2 runs (169 to 172 atoms): 198 to 228 s each on 16 vCPUs (AMD EPYC).", "r²SCAN single point in our DFT code (169 atoms): 1,663 s on 16 vCPUs (Intel Xeon).", "r²SCAN relaxation in our DFT code (265 atoms): 383 s on 60 vCPUs (AMD EPYC).", "r²SCAN single point in our DFT code (265 atoms): 341 s on 60 vCPUs (AMD EPYC).", "r²SCAN single point in our DFT code (172 atoms): 244 s on 16 vCPUs (AMD EPYC)."]}